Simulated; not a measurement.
{"formula": "Sc4Co2Ni", "space_group": "R-3m", "property": "Bader charges", "method": {"name": "r²SCAN, with Bader's analysis of the density", "program": "our DFT code", "known_error": "In our tests on over 100 crystals, our DFT code's and VASP's mean charges of an element differed by 0.01 e in the median, and by about 0.3 e at most, in perchlorates, where our DFT code's match a calculation with all the electrons."}, "notes": ["Sites are numbered by element in the order of the structure's list, and are given only where an element's atoms differ by 0.05 e or more.", "A Bader charge is not an oxidation state: in a salt it's usually smaller, and in an alloy it also counts how the atoms share the space.", "Our own script averages the atoms' charges, and gives any maximum of the density on a bond between two like atoms of a non-metal or metalloid to those atoms.", "Electrons between the atoms, as in an electride, count as an atom's unless the density has a maximum there.", "The remaining notes are on the crystal's structure and ground state.", "r²SCAN puts the magnetic metals Cr, Fe and Co too low in energy beside many of their compounds, so one that has been made can seem unstable, most of all where that element is among its competing phases."], "caution": "The crystal's structure or ground state is in some doubt; see the notes after the results.", "structure": {"cell": {"a": 4.393, "c": 21.44}, "sites": [["Sc", "6c", 0, 0, 0.1271], ["Sc", "6c", 0, 0, 0.3785], ["Co", "6c", 0, 0, 0.2541], ["Ni", "3a", 0, 0, 0]], "relaxed_in": "r²SCAN", "starting_structure": "a calculated one from the Alexandria database"}, "values": {"mean_charges_e": {"Sc": 1.36, "Co": -2.01, "Ni": -1.41}, "charges_of_unlike_sites_e": {"Sc1": 1.32, "Sc2": 1.39}, "mean_basin_volumes_Å3": {"Sc": 12.2, "Co": 25.7, "Ni": 19.3}}, "ground_state": {"method": "r²SCAN", "program": "our DFT code", "energy_above_hull_meV_per_atom": 94, "magnetic_order": "antiferromagnetic"}, "notes_on_the_results": {"notes": ["The remaining notes are on the crystal's structure and ground state.", "Only some starts reach its moments, and DFT often gives such a metal moments that the real one lacks, so this one's may not be real."]}, "run_times": {"this_property": ["Our DFT code, r²SCAN single point with Bader charges (14 atoms, 432 k-points, spin-polarised): 99 s on 16 vCPUs (AMD EPYC)."]}}